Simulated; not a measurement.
{"title": "A matched pair for the selective deposition of Ru: Ru(cymene)(chd), with no inhibitor, on TaN(100) and on SiO₂", "precursor": "Ru(cymene)(chd) [(1,3-cyclohexadiene)(p-cymene)ruthenium]", "co-reactant": "H₂ [hydrogen]", "series": ["Selective deposition: Ru(cymene)(chd) [(1,3-cyclohexadiene)(p-cymene)ruthenium], with no inhibitor, on two surfaces. The first is each member in turn, and the second is amorphous SiO₂ with 4.1 OH per nm²", "Selective deposition: each precursor, with no inhibitor, on two surfaces. The first is bare cubic TaN(100), distorted, and the second is amorphous SiO₂ with 4.1 OH per nm²"], "method": "Plane-wave PAW DFT, on periodic slabs. Learned potentials quenched any glass and proposed the poses and paths, and r²SCAN+rVV10 refined the lowest, so it gives the structures, bond lengths and charges. The other functionals' energies are single points on those structures, with hybrids only where the slab has a gap. A lower pose or path may exist, and only a few sorts of first reaction were searched.", "known_errors": "Such calculations failed our test of whether they predict a measured selectivity. A kinetic rule, which we fixed beforehand, turned their energies into a call of growth on one surface, on the other, or with no selectivity. It was right for 22 of 50 published cases (44%), where always saying “no selectivity” is right for 25. Of the 25 selective cases it got 6 and had 3 backwards, and it called 9 of the other 25 selective. Where all the functionals agreed it was right for 19 of 38. On 24 further cases it got 11, as does that same guess. This tests the slabs, the energies and that rule together, and says nothing of any one energy's accuracy. The simpler comparisons of rates that are given here weren't tested themselves, and neither they nor the methods' agreement should be read as a forecast of whether or where a film grows. Each surface is one small, ideal patch, which is taken to stay as it is. A rate is that of the most reactive site that was found, however scarce, so a face with few such sites can seem as reactive as one with many. Steps, grain boundaries, dirt, later reactions, the precursor's decomposition in the gas and the growth of nuclei are left out, so a ratio of first steps' rates isn't a film's selectivity. This method's transition states missed our check against measurements: r²SCAN+rVV10 put 18 of 19, mostly of small molecules on silicon and metals, lower against the gas than experiments do, and was off by 0.38 eV on average (76% of their mean size, or 3.7 decades in a rate at 250 °C), and rev-vdW-DF2 by 0.30 eV (59%). A second check judged r²SCAN+rVV10's mean errors by pass marks that we fixed beforehand. Its measurements are mostly of small molecules, and its desorptions mostly of weakly bound ones, near 200 K. The 55 free-energy barriers to desorption from metals were 22% off, mostly too high, which passes, but is no better than guessing one value for all (rev-vdW-DF2 was 30% off, mostly too low, and misses). Without Au and Ag r²SCAN+rVV10's error is 32%, which would miss. The 31 on bare oxides and graphite were 18% off, which passes (rev-vdW-DF2 was 29% off, and misses). The 20 prefactors of desorption were 1.5 decades off, mostly too high, which only just passes, but is no better than guessing one value for all. The 16 free-energy barriers to a first reaction on metals were 26% off, mostly too low, which misses (rev-vdW-DF2 was 26% off, mostly too low, and misses). The 14 free-energy barriers to a layer's decomposition on metals were 51% off, mostly too high, which misses, and is no better than guessing one value for all (rev-vdW-DF2 was 50% off, and misses). The worst was four times too high, in a perfect layer that left its fragments no free site, and 3 more layers gave no value. The 10 chances that a precursor reacts at a collision were 4.2 decades off, too high in 8, which misses, and is no better than guessing one value for all (rev-vdW-DF2 was 4.0 decades off, too high in 8, and misses). About half of those references are our estimates from the dose that saturates a face, whereas the calculation is for its best site. The 12 chances that H₂ or CH₄ reacts at a collision with a metal were 1.6 decades off, too high in 12, which passes (rev-vdW-DF2 was 1.0 decades off, too high in 10, and passes). The 43 full layers' densities were 27% off, which misses. On metals the outcome was right for 42 of 43 molecules that react on heating, and 18 of 27 that leave whole, which misses. Another 5 of its slowest cases hadn't ended. No rate was checked for a precursor of Mo, Ru or Hf, on a native oxide, or for any precursor on a layer. The TaN(100) slab isn't in its lowest form. The values here count from the slab as it was prepared, unless they say otherwise. We didn't test whether a state has taken a lower form. Our TaN(100) has only three planes, which may be too few. The SiO₂ slab isn't in its lowest form. The values here count from the slab as it was prepared, unless they say otherwise.", "definitions": "Energies are electronic ones, in eV, with no zero-point term. A binding energy, a top and a reaction energy count from the surface and the molecule apart, and are negative where they lie lower. A reaction's top is its highest saddle, or what stands in for one, and its products may lie higher still. Its barrier is that top above the whole molecule's bound state, as it's given. No barrier was searched between that state and the gas or a path's start, so the desorption barrier is taken as the binding's size. A reaction's values are those of the site where its path was followed, and its product may lie lower at another. A table of the fastest reaction's rates takes each method's own fastest at each temperature. A star marks what is bound to the surface, and ·H a molecule or ligand that has taken up a hydrogen.", "rates": {"about": "Rates are by transition-state theory, from each named method's energies on r²SCAN+rVV10's structures, with a value for each temperature. The spread is the range of the methods' logarithms. rev-vdW-DF2 and optB88-vdW are close kin, so their agreement shows little. Gases are ideal, with their translation, rigid rotation, symmetry number and spin. Calculated vibrations are r²SCAN+rVV10's harmonic ones, of the whole molecule and of the surface's light atoms that it engages. A small imaginary one counts as real, and any under 50 cm⁻¹ is raised to that. Estimated vibrations come from a rule of ours, which turns a gas's rigid motions into soft vibrations and is fitted to calculated ones, so their prefactors are only typical ones. On 919 calculated states, most of them outside that fit, it misses the free energy's thermal part by 12% on average (about 13-fold in a rate at 280 °C), and by far more with bulky ligands, so it's shifted to match a like calculated state where there is one. Where H₂ meets a precursor's fragment, the estimate for a top or an added product is instead the median of the like calculated ones, which misses those by 7% on average. Every site is taken to cover 0.2 nm², to match the calculated one, to ignore its neighbours and to trap each molecule that strikes it while it's empty. Desorption follows from that by detailed balance. “At once” marks a constant over kT/h, about 10¹³ s⁻¹, where this theory fails and no spread is given. A reaction's rate is how fast an unreacted site is converted for good, if that were its only reaction. A product can fall back until its by-product leaves, or until a further step uses it up, which is assumed to take a second. Only the time that a site spends unreacted is counted, so a rate can exceed that step's. An H atom that splits off an arriving molecule on a metal is assumed not to return. The rate includes the wait for a molecule, so it can't exceed the collisions, and methods that all reach that limit may still differ on the barrier. Tunnelling, other conformers and a weakly bound molecule's free gliding are left out, so the spread isn't the whole error. These are single steps on an ideal face, and not rates of growth.", "celsius": [150, 250, 350], "pressures_Pa": {"precursor": 10, "co-reactant": 100}}, "surfaces": {"TaN(100)": {"is": "bare cubic TaN(100), distorted", "note": "Real cubic TaN has vacancies. This perfect, thin slab distorts, which lifts one top N in four and lowers the energy by about 0.17 eV for each top Ta. That pattern is this cell's, not a measured one, and an adsorbate can change it.", "work_function_eV": {"r²SCAN+rVV10": 3.34}}, "SiO₂": {"is": "amorphous SiO₂ with 4.1 OH per nm²", "note": "This is one patch of 1.5 nm² of one glass, whose sites differ from each other and from other patches'. It has strained small rings, and hollows about 5 Å deep.", "slab's_band_edges_from_the_vacuum_eV": {"r²SCAN+rVV10": {"highest_filled": -8.15, "lowest_empty": -1.93}, "HSE06-D3(BJ)": {"highest_filled": -9.09, "lowest_empty": -1.75}}}}, "precursor_on_the_clean_surfaces": {"TaN(100)": {"doubts": ["Some of these results are doubtful; see the notes after them."], "whole_molecule": {"held_by": "3 bonds between its C and the face's Ta", "shortest_distances_Å": {"its C to the face's Ta": 2.29}, "its_most_stretched_bond": "Ru–C, by 23%", "bader_charge_of_the_bound_molecule_e": -0.98, "binding_energy_eV": {"r²SCAN+rVV10": -1.46, "rev-vdW-DF2": -1.01, "optB88-vdW": -1.25, "spread": "0.45 eV (31%)"}, "vibrations": "calculated", "desorption": {"log10_prefactor_per_second_at_250_C": 19.8, "log10_rate_constant_per_second": {"r²SCAN+rVV10": [2.4, 5.8, 8.0], "rev-vdW-DF2": [7.7, 10.1, 11.6], "optB88-vdW": [5.0, 9.7]}}}, "fastest_reaction_by_r²SCAN+rVV10_at_250_C": {"equation": "Ru(cymene)(chd) → Ru(cymene)* + chd*", "doubts": ["Some of these results are doubtful; see the notes after them."], "sort": "scission of its Ru–chd bond", "lengths_at_its_top_Å": {"Ru–C, parting": 3.58}, "bader_charge_of_the_gas's_atoms_at_its_end_e": -1.15, "barrier_eV": {"rev-vdW-DF2": 0.9, "optB88-vdW": 0.6}, "top_eV": {"rev-vdW-DF2": -0.11, "optB88-vdW": -0.65}, "reaction_energy_eV": {"r²SCAN+rVV10": -3.45, "rev-vdW-DF2": -2.78, "optB88-vdW": -3.25, "spread": "0.67 eV (19%)"}, "vibrations": "calculated and estimated", "log10_prefactor_per_second_at_250_C": 14.3, "notes_on_the_results": {"doubts": ["A constrained structure stands in for its transition state, so its rate is rough.", "On its path the molecule comes near its periodic image, so the values include that contact."]}}, "other_reactions": [{"equation": "Ru(cymene)(chd) → Ru(chd)* + cymene*", "doubts": ["Some of these results are doubtful; see the notes after them."], "r²SCAN+rVV10": {"top_eV": -0.41, "reaction_energy_eV": -3.97}, "notes_on_the_results": {"doubts": ["Its reaction energy is that of a lower form of the product, to which no way was calculated."]}}, {"equation": "Ru(cymene)(chd) → C₁₆H₂₁Ru* + H*, by C–H scission, on the face's metal atoms", "notes_on_the_results": {"doubts": ["No path was found."]}}, {"equation": "Ru(cymene)(chd) → C₁₆H₂₁Ru* + H*, by C–H scission, with the H going to the face's N", "notes_on_the_results": {"doubts": ["No path was found."]}}], "notes_on_the_results": {"doubts": ["The bound molecule has a bond far longer than in the gas (Ru–C, by 23%), so it's only loosely called whole.", "The lowest pose, at -1.86 eV in r²SCAN+rVV10, has one of the molecule's own bonds open. It isn't taken as the bound molecule, as a reaction's path opens such a bond on its way. That can be easy, and a molecule that settles in that pose is held more firmly, and may face higher barriers, than is given.", "No result was reached for scission of one of its C–H bonds on the face's metal atoms, which might be fast.", "No result was reached for scission of one of its C–H bonds at the face's N, which might be fast.", "The single point of the bound molecule has a force of 0.19 eV/Å, where the run that made its structure had 0.02. That run had no spin, and the single point has moments."]}}, "SiO₂": {"cell": "1.45 nm², 101 atoms before the gas, 1×1 k-points and 540 eV", "whole_molecule": {"held_by": "no bond or hydrogen bond, going by distances", "shortest_distances_Å": {"its Ru to the face's H": 2.72}, "its_most_stretched_bond": "Ru–C, by 3%", "bader_charge_of_the_bound_molecule_e": 0.1, "binding_energy_eV": {"r²SCAN+rVV10": -1.28, "rev-vdW-DF2": -1.12, "optB88-vdW": -1.56, "HSE06-D3(BJ)": -1.37, "ωB97M-V": -1.41, "spread": "0.44 eV (34%)"}, "vibrations": "calculated", "desorption": {"log10_prefactor_per_second_at_250_C": 19.0, "log10_rate_constant_per_second": {"r²SCAN+rVV10": [5.4, 8.0, 9.8], "rev-vdW-DF2": [7.2, 9.5, 11.0], "optB88-vdW": [2.0, 5.2, 7.4], "HSE06-D3(BJ)": [4.3, 7.1, 9.0], "ωB97M-V": [3.8, 6.8]}}}, "fastest_reaction_by_r²SCAN+rVV10_at_250_C": {"equation": "O–H* + Ru(cymene)(chd) → O–Ru(cymene)(chd·H)*", "doubts": ["Some of these results are doubtful; see the notes after them."], "sort": "addition of the face's O–H to its chd ligand and its Ru", "lengths_at_its_top_Å": {"O–H, parting": 2.16, "Ru–O, forming": 3.05}, "bader_charge_of_the_gas's_atoms_at_its_end_e": 0.79, "barrier_eV": {"r²SCAN+rVV10": 0.64, "rev-vdW-DF2": 0.65, "optB88-vdW": 0.58, "HSE06-D3(BJ)": 0.71, "ωB97M-V": 0.65, "spread": "0.13 eV (20%)"}, "top_eV": {"r²SCAN+rVV10": -0.63, "rev-vdW-DF2": -0.48, "optB88-vdW": -0.99, "HSE06-D3(BJ)": -0.66, "ωB97M-V": -0.75, "spread": "0.51 eV (81%)"}, "reaction_energy_eV": {"r²SCAN+rVV10": -1.26, "rev-vdW-DF2": -1.03, "optB88-vdW": -1.51, "HSE06-D3(BJ)": -1.16, "ωB97M-V": -1.32, "spread": "0.48 eV (38%)"}, "vibrations": "calculated", "log10_prefactor_per_second_at_250_C": 12.0, "notes_on_the_results": {"doubts": ["By r²SCAN+rVV10 at 250 °C its product mostly falls back, so its rate rests on the assumed further step, and would be higher if that is quicker.", "Its saddle is very loose, or another motion's."]}}, "other_reactions": [{"equation": "O–H* + Ru(cymene)(chd) → O–Ru(chd)(cymene·H)*", "doubts": ["Some of these results are doubtful; see the notes after them."], "r²SCAN+rVV10": {"top_eV": 0.29, "reaction_energy_eV": -0.98}, "notes_on_the_results": {"doubts": ["At 250 °C its product mostly falls back.", "A path with a saddle 0.20 eV lower was passed over, for its poorer product or its other stages.", "Its reaction energy is that of a lower form of the product, to which no way was calculated."]}}, {"equation": "Ru(cymene)(chd) → Ru(cymene)* + chd, with further changes of bonds", "doubts": ["Some of these results are doubtful; see the notes after them."], "notes_on_the_results": {"doubts": ["Its saddle is very loose, or another motion's.", "Bonds other than its own changed too, and the energies include that."]}}]}}, "co_reactant_on_the_clean_surface": {"TaN(100)": {"doubts": ["Some of these results are doubtful; see the notes after them."], "whole_molecule": {"held_by": "no bond or hydrogen bond, going by distances", "shortest_distances_Å": {"its H to the face's Ta": 2.24}, "bader_charge_of_the_bound_molecule_e": 0.0, "binding_energy_eV": {"r²SCAN+rVV10": -0.19, "rev-vdW-DF2": -0.08, "optB88-vdW": -0.08, "spread": "0.11 eV (58%)"}, "vibrations": "calculated", "desorption": {"log10_rate_constant_per_second": {"r²SCAN+rVV10": ["at once", "at once", "at once"], "rev-vdW-DF2": ["at once", "at once", "at once"], "optB88-vdW": ["at once", "at once", "at once"]}}}, "fastest_reaction_by_r²SCAN+rVV10_at_250_C": {"equation": "H₂ → H* + H*, on the face's metal atoms", "doubts": ["Some of these results are doubtful; see the notes after them."], "sort": "scission of its H–H bond on the face's metal atoms", "lengths_at_its_top_Å": {"H–H, parting": 1.07}, "bader_charge_of_the_gas's_atoms_at_its_end_e": -0.92, "barrier_eV": {"r²SCAN+rVV10": 0.33, "rev-vdW-DF2": 0.38, "optB88-vdW": 0.4, "spread": "0.07 eV (21%)"}, "top_eV": {"r²SCAN+rVV10": 0.13, "rev-vdW-DF2": 0.3, "optB88-vdW": 0.32, "spread": "0.19 eV (146%)"}, "reaction_energy_eV": {"r²SCAN+rVV10": -1.17, "rev-vdW-DF2": -0.83, "optB88-vdW": -0.94, "spread": "0.34 eV (29%)"}, "vibrations": "calculated", "log10_prefactor_per_second_at_250_C": 12.2, "notes_on_the_results": {"doubts": ["By r²SCAN+rVV10 at 250 °C its H could return within a second, so its rate holds only if that H is carried off."]}}, "log10_rate_of_the_fastest_reaction_per_site_per_second": {"r²SCAN+rVV10": [2.4, 2.9], "rev-vdW-DF2": [0.4], "optB88-vdW": [0.2, 0.9]}, "other_reactions": [{"equation": "H₂ → H* + H*, with one H going to the face's N", "r²SCAN+rVV10": {"top_eV": 0.4, "reaction_energy_eV": -0.54}, "notes_on_the_results": {"doubts": ["At 250 °C its product mostly falls back."]}}], "notes_on_the_results": {"doubts": ["The single point of the bound molecule has a force of 0.13 eV/Å, where the run that made its structure had 0.02. That run had no spin, and the single point has moments."]}}}, "comparison": {"about": "These are calculated steps on ideal slabs, and no forecast of whether or where a film grows, even where the methods agree. A rule that we built on such steps called 22 of 50 published cases of selective deposition rightly (44%), where always saying “no selectivity” gets 25. What follows comes from the same states as the rates above. The precursor's uptake is how often an empty site gains it for at least a second. Where the bound molecule stays that long, every collision is assumed to count, less any that a calculated saddle before that state turns back. Otherwise it's the collisions times the chance of its likeliest reaction that leaves its central atom there. It has a range where a product can fall back or carry that atom off, or where the whole molecule, if it ignored its neighbours, would fill most sites but leaves within a second, as the further step that uses that state up takes a second or no time. Where r²SCAN+rVV10 has a by-product leave within that second, its calculated exit is the further step, and gives no range.", "log10_of_the_precursor's_uptake_on_TaN(100)_over_that_on_SiO₂": {"r²SCAN+rVV10": ["1.1 to 6.9", "1.4 to 8.7", "1.5 to 7.8"], "rev-vdW-DF2": ["-1.8 to 4.9", "-1.2 to 6.0", "-0.7 to 5.1"], "optB88-vdW": ["0.0 to 4.1", "-0.2 to 6.4", "-0.4 to 5.6"], "spread": [2.9]}, "at_250_C": "By r²SCAN+rVV10, on TaN(100) the precursor is taken up by reacting (Ru(cymene)(chd) → Ru(cymene)* + chd*), at very roughly 10^3 s⁻¹. On TaN(100) the top is no saddle, so the rate is rough. On SiO₂ the precursor is taken up by reacting (O–H* + Ru(cymene)(chd) → O–Ru(cymene)(chd·H)*), at about 10^-5 s⁻¹, or at about 10^2 s⁻¹ if that product, which can fall back, is used up at once. On SiO₂ that reaction may have an easier way than the one that is given, so the rate may be too low. Its calculated uptake is at least tenfold faster on TaN(100) by r²SCAN+rVV10, but left undecided between the two by rev-vdW-DF2 and optB88-vdW."}, "run_times": {"about": "Measured hours of all the calculations that this pair draws on, most of which other records share. A card is a GPU.", "programs": ["dft", "dft", "PET-MAD-S 1.6.0", "dft-python", "simple-dftd3 1.7"], "r²SCAN+rVV10": {"core_hours": 4603.29}, "rev-vdW-DF2": {"core_hours": 175.46}, "optB88-vdW": {"core_hours": 174.43}, "HSE06-D3(BJ)": {"core_hours": 36.95, "card_hours": 0.09}, "ωB97M-V": {"core_hours": 254.81, "card_hours": 0.21}, "searches, and other runs": {"core_hours": 761.57, "card_hours": 0.32}}}